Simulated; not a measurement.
{"formula": "WSe2", "space_group": "P6_3/mmc", "property": "point defect", "of": {"defect": "Zr on W's site"}, "method": {"name": "r²SCAN+rVV10 supercell at one k-point, searched from several starting structures in PBEsol, corrected for its size, and set against HSE06's band edges", "program": "VASP 6.6.1, with our DFT code for the band edges and the permittivity, and pydefect 0.10.1 for the correction", "known_error": "Twenty-nine levels of Ti to Cu, nearly all in tetrahedral semiconductors, were 0.2 eV from measured ones on average, but both in gaps of over 3.5 eV were 0.8 too high; formation energies were 0.5 eV off for Schottky and Frenkel pairs, nearly all in halides, and a like calculation of neutral oxygen vacancies was 0.8 eV off; those tests had no 4d or 5d guest."}, "notes": ["Charges from +2 to −2 were calculated, in a supercell of 54 atoms whose images lie 9.9 Å apart. There, at one mean-value k-point, away from Γ, VASP relaxed 21 defect structures with PBEsol, and then, with r²SCAN+rVV10, the best at each charge that the defect held. A relaxation stops, often at its first step in the second functional, once it is predicted to gain under 4 meV more in the first or 8 meV in the second, and that gain is counted. One that runs out of steps may have up to 50 meV left. The size correction (after Kumagai and Oba) uses a static permittivity of 6.4 to 14.6 by axis.", "Each charge's spin was chosen at a k-point that splits degenerate levels, and in PBEsol unless another came close there, so a higher one may be the true one. An electron that might trap itself beside it wasn't sought. Only the nearest neighbours are listed, so longer bonds may be left out.", "The remaining notes are on the crystal's structure and ground state.", "The gap in r²SCAN+rVV10 is typically 20 to 30% too narrow, by our tests."], "caution": "Some of these results are doubtful; see the notes after them.", "structure": {"cell": {"a": 3.3, "c": 13.149}, "sites": [["W", "2c", "1/3", "2/3", 0.25], ["Se", "4f", "1/3", "2/3", 0.6233]], "relaxed_in": "r²SCAN+rVV10", "starting_structure": "a measured one from the Crystallography Open Database"}, "values": {"stable_charges": null, "transition_levels": null, "formation_energy_with_fermi_level_at_valence_band_top_eV": null, "formation_energy_with_fermi_level_in_mid_gap_eV": null}, "ground_state": {"method": "r²SCAN+rVV10", "program": "our DFT code", "energy_above_hull_meV_per_atom": 0, "magnetic_order": "none"}, "notes_on_the_results": {"notes": ["The band edges are HSE06's, by our DFT code, 1.5 eV apart. Aligned by the mean electrostatic potential, HSE06's valence-band top lies 0.18 eV below r²SCAN+rVV10's, and its conduction-band bottom 0.20 eV above r²SCAN+rVV10's, whose gap is 1.12 eV with the supercell's settings. These values leave out spin–orbit coupling, which narrows the ground state's gap by 0.08 eV. Unless it is said below, a deep level stays put while those edges move, so its depth changes by that edge's shift.", "The defect's levels aren't settled, since not every starting structure settled in the search for a distortion that traps a hole there.", "What follows is what came out all the same, and none of it is settled. As the Fermi level rises through the gap, the defect's charge goes from 0 to −1, then −2. (0/−1) lies 0.30 eV above the valence-band top and 1.20 eV below the conduction-band bottom. (−1/−2) lies 0.78 eV above the valence-band top and 0.72 eV below the conduction-band bottom.", "At a charge of 0, it has 6 Se at 2.62 Å, where W had 6 Se at 2.53 Å. At a charge of −1, with one unpaired electron and 77% of the atoms' spin on six W and one Zr, it has 6 Se at 2.62 Å, where W had 6 Se at 2.53 Å. At a charge of −2, it has 6 Se at 2.62 Å, where W had 6 Se at 2.53 Å.", "Formation energy, not settled: 1.23 eV with the Fermi level in mid-gap (1.68 eV at the valence-band top and −0.24 eV at the conduction-band bottom), under the conditions of growth that favour the defect most, with chemical potentials, counted from the elements at 0 K, of −2.87 eV for Zr and 0.00 eV for W, in equilibrium with solid ZrSe₂ from the Materials Project. Where the energy is below zero, the defect would form until it had moved the Fermi level.", "At a charge of −2 the defect can capture a hole from the valence-band top, which frees 0.78 eV. Its luminescence isn't settled, since its levels aren't, so these numbers are only for information. The atoms then move, by 0.6 amu^½ Å in mass-weighted distance, and give 0.01 eV to phonons, so the emission peaks at 0.77 eV. They relax too little within the cell for the phonons' energy to be told from noise, but by a classical estimate the band is 0.06 eV wide at half its height at 300 K. The two states' parabolas cross 12.0 eV up, which is the classical barrier to capture without light. Any error in HSE06's gap passes into these energies.", "Where Zr has a partly filled d or f shell, its levels are less sure, since r²SCAN misplaces such a shell. The spin isn't settled, since with two unpaired electrons the charge of 0 lies only about 0.05 eV higher than with none. Not every starting structure settled in the search for a distortion that traps a hole at a charge of 0, so a lower state at a charge of +1 may have been missed.", "No functional gave this defect settled charges or levels, so there are none to compare. The defect wasn't calculated in DD-RSH-CAM.", "Across a series of dopants on W's site in this crystal, r²SCAN+rVV10, HSE06 and DD-RSH-CAM mostly agree on the trend of the levels that all three give as values. Among 15 dopants, 109 pairs of those levels have the same charges and lie at least 5% of the gap apart in some functional, and all three put 108 of these pairs in the same order. That leaves out any level that one of them doesn't settle, on which they may agree less. On whether a dopant can turn positive, negative, both or neither anywhere in the gap, they agree for 13 of the 15 whose stable charges all three give."]}, "run_times": {"this_property": ["Our DFT code, r²SCAN single point, 2 runs (6 atoms): 4 s (363 k-points) and 6 s (98 k-points) on 4 vCPUs.", "Our DFT code, r²SCAN single point with band energies, 3 runs (6 atoms): from 4 s (98 k-points, bands at 27 k-points) to 15 s (243 k-points, bands at 4 k-points) on 4 vCPUs, summing to 28 s.", "Our DFT code, HSE06 single point with band energies (6 atoms, 128 k-points, bands at 3 k-points): 21 s on 16 vCPUs (AMD EPYC).", "Our DFT code, r²SCAN DFPT Γ-point phonons, permittivity and Born charges with their ground state (6 atoms, 128 k-points, further k-points of its own for the field's response): 44 s on 4 vCPUs (AMD EPYC 9R45).", "pydefect, finite-size charge corrections, 23 runs: 2 to 4 s each on 4 vCPUs, summing to 67 s.", "Its runs, timed or not, include those on the perfect crystal, and any on an element, but not those behind its hull of competing phases."]}}